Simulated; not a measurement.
{"formula": "SrIn2P2", "space_group": "R-3m", "property": "spin–orbit splittings at the band edges", "method": {"name": "r²SCAN with spin–orbit coupling", "program": "our DFT code", "known_error": "In our tests on 11 semiconductors with no atom heavier than tellurium, r²SCAN's split-off energies were typically 5% under the measured ones (in Carrier and Wei, arXiv:cond-mat/0403409), while its gaps are usually too narrow, and its spin splittings have had only one test against measurement (Sakano et al., arXiv:1205.3005)."}, "notes": ["The bands, and so the gap, were made self-consistent with spin–orbit coupling, with no atom moved.", "The crystal has an inversion, which with time reversal keeps every level twofold, so no band's spins are split.", "Coordinates of k are in the reciprocal axes of the conventional cell."], "caution": "The crystal's structure or ground state is in some doubt; see the notes after the results.", "values": {"r²SCAN_gap_without_the_coupling_eV": 0.72, "r²SCAN_gap_with_the_coupling_eV": 0.72, "valence_top_at": "zone-boundary point k = (0, 0, 1.5)", "conduction_bottom_at": "zone-boundary point k = (0, 0, 1.5)", "valence_spin_splitting_meV": 0, "valence_spin_splitting_coefficient_α_eV_Å": 0, "conduction_spin_splitting_meV": 0, "conduction_spin_splitting_coefficient_α_eV_Å": 0}, "structure": {"cell": {"a": 4.111, "c": 26.749}, "sites": [["Sr", "3a", 0, 0, 0], ["In", "6c", 0, 0, 0.4481], ["P", "6c", 0, 0, 0.2609]], "relaxed_in": "r²SCAN+rVV10", "starting_structure": "a calculated one from the Alexandria database"}, "ground_state": {"method": "r²SCAN+rVV10", "program": "our DFT code", "energy_above_hull_meV_per_atom": 0, "magnetic_order": "none"}, "repeats": [{"of": "a study of the band edges with spin–orbit coupling", "report": ["VASP calculated the crystal again in r²SCAN with spin–orbit coupling, self-consistently and with no atom moved. VASP's levels were taken at the k-points of our DFT code's edges. The bands without the coupling are our DFT code's.", "Band gap with the coupling: 0.71 eV, direct, at the zone-boundary point k = (0, 0, 1.5). Here k is in the reciprocal axes of the conventional cell.", "Without the coupling, neither edge is a threefold level that lies clear of the other bands, so no split-off energy is given.", "The crystal has an inversion, which with time reversal keeps every level twofold, so no band's spins are split."]}], "notes_on_the_results": {"notes": ["Without the coupling, neither edge is a threefold level that lies clear of the other bands, so no split-off energy is given.", "The remaining notes are on the crystal's structure and ground state.", "At its size, the gap in r²SCAN+rVV10 is typically 20 to 40% too narrow, by our tests, and can be under half the real one."]}, "run_times": {"this_property": ["Our DFT code, r²SCAN single point, 2 runs (5 atoms): 5 s (100 k-points) and 7 s (392 k-points) on 4 vCPUs (AMD EPYC).", "Our DFT code, r²SCAN single point with band energies, 2 runs (5 atoms, 242 k-points): 6 s (bands at 3 k-points) and 11 s (bands at 104 k-points) on 4 vCPUs (AMD EPYC).", "Our DFT code, r²SCAN+SOC single point with band energies (5 atoms, 121 k-points, with a search for the band edges over many further k-points): 8 s on 16 vCPUs (AMD EPYC).", "Together these used 4.1 vCPU-minutes."]}}